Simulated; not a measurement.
{"formula": "Rb3ScTa2O8", "space_group": "P-3m1", "property": "spin–orbit splittings at the band edges", "method": {"name": "r²SCAN with spin–orbit coupling", "program": "dft", "known_error": "In our tests on 11 semiconductors with no atom heavier than tellurium, r²SCAN's split-off energies were typically 5% under the measured ones (in Carrier and Wei, arXiv:cond-mat/0403409), while its gaps are usually too narrow, and its spin splittings have had only one test against measurement (Sakano et al., arXiv:1205.3005)."}, "notes": ["The bands, and so the gap, were made self-consistent with spin–orbit coupling, with no atom moved.", "The crystal has an inversion, which with time reversal keeps every level twofold, so no band's spins are split.", "The remaining notes are on the crystal's structure and ground state.", "In a wide-gap oxide of Ti, V, Nb, Ta, Mo or W, the gap in r²SCAN is typically 0 to 15% below the measured edge of absorption, by our tests."], "values": {"r²SCAN_gap_without_the_coupling_eV": 4.71, "r²SCAN_gap_with_the_coupling_eV": 4.67, "valence_top_at": "M", "conduction_bottom_at": "Γ", "valence_spin_splitting_meV": 0, "valence_spin_splitting_coefficient_α_eV_Å": 0, "conduction_spin_splitting_meV": 0, "conduction_spin_splitting_coefficient_α_eV_Å": 0}, "structure": {"cell": {"a": 6.037, "c": 7.853}, "sites": [["Rb", "1a", 0, 0, 0], ["Rb", "2d", "1/3", "2/3", 0.3071], ["Sc", "1b", 0, 0, 0.5], ["Ta", "2d", "1/3", "2/3", 0.74], ["O", "2d", "1/3", "2/3", 0.969], ["O", "6i", 0.1653, 0.8347, 0.6582]], "relaxed_in": "r²SCAN", "starting_structure": "a calculated one from the Alexandria database"}, "ground_state": {"method": "r²SCAN", "program": "dft", "energy_above_hull_meV_per_atom": 48, "magnetic_order": "none"}, "notes_on_the_results": {"notes": ["Without the coupling, neither edge is a threefold level that lies clear of the other bands, so no split-off energy is given."]}, "run_times": {"this_property": ["r²SCAN+SOC single point with band energies (14 atoms, 36 k-points, with a search for the band edges over many further k-points): 9 s on 16 vCPUs (Intel Xeon)."]}}